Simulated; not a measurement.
{"formula": "C5H9ErN2O8", "space_group": "C222_1", "property": "second-order optical susceptibility", "method": {"name": "r²SCAN perturbation theory to third order, for the electrons at low frequency with the ions held, on the structure from r²SCAN+rVV10", "program": "Our DFT code, with our own scripts for the figures over directions", "known_error": "In our tests on 17 crystals with gaps over 1.5 eV in r²SCAN, a main entry was typically 15% from the one measured with infrared light and at worst 3 times it, in NaNO₂, and small entries were far rougher."}, "notes": ["The response has local fields but no excitons, and keeps r²SCAN's own gap, which is about 5.1 eV on its k-mesh, though a mesh can miss the band edges.", "d is half of χ⁽²⁾, in Voigt's notation with x, y and z along a, b and c. Symmetry, and Kleinman's at low frequency, gives the entries that aren't listed, and all change sign in the inverted crystal.", "A powder's d is Kurtz and Perry's root mean square over orientations, which ignores phase matching. The largest d is a size, without its sign.", "The groups that contain hydrogen are held in one orientation here. In a real crystal such groups often turn or are disordered, which can average their share of the effect away.", "The tests that give the known error had no compound of Er.", "The remaining notes are on the crystal's structure and ground state.", "Er is calculated as trivalent, with its 4f electrons held in the core, so their moment and levels are left out. Its PAW file is pslibrary's, regenerated with an added f projector that was set by agreement with VASP.", "The gap in r²SCAN+rVV10 is usually too narrow, but the 4f levels that are left out, above all Pr's and Tb's, can really lie inside a wide gap, and make the real one narrower still."], "values": {"powder_d_pm_per_V": 0.25, "largest_d_with_pump_and_harmonic_polarised_alike_pm_per_V": 0.34, "light_polarised_for_that_d": "at θ = 55° from z and φ = 45° from x", "d_pm_per_V": {"d14": 0.3}, "refractive_indices_for_light_polarised": {"along a": 1.58, "along b": 1.617, "along c": 1.545}, "miller_ratio_pm_per_V": 0.074}, "structure": {"cell": {"a": 6.579, "b": 18.25, "c": 8.317}, "sites": [["N", "8c", 0.1413, 0.0603, 0.1664], ["H", "4a", 0.7463, 0, 0], ["H", "4b", 0, 0.1532, 0.25], ["H", "4b", 0, 0.8117, 0.25], ["H", "8c", 0.16, 0.0048, 0.1725], ["H", "8c", 0.2034, 0.2092, 0.4449], ["H", "8c", 0.2388, 0.0913, 0.0997], ["Er", "4b", 0, 0.3567, 0.25], ["C", "4a", 0.5785, 0, 0], ["C", "4b", 0, 0.0935, 0.25], ["C", "4b", 0, 0.872, 0.25], ["C", "8c", 0.2322, 0.2558, 0.5265], ["O", "8c", 0.0128, 0.4492, 0.429], ["O", "8c", 0.1664, 0.0959, 0.727], ["O", "8c", 0.1735, 0.318, 0.4821], ["O", "8c", 0.1777, 0.2566, 0.1567]], "relaxed_in": "r²SCAN+rVV10", "starting_structure": "a measured one from the Crystallography Open Database"}, "ground_state": {"method": "r²SCAN+rVV10", "program": "our DFT code", "energy_above_hull_meV_per_atom": 123, "magnetic_order_without_4f_moments": "none"}, "notes_on_the_results": {"notes": ["Miller's ratio is the powder's d over the cube of the mean linear susceptibility. The run bounds its own numerical error at 0.01 pm/V in an entry of d."]}, "run_times": {"this_property": ["Our DFT code, r²SCAN DFPT Raman tensors and χ⁽²⁾ with their ground state (50 atoms, 6 k-points, 96-point k-mesh for the field's response in a reduced basis): 27 min on 16 vCPUs (Intel Xeon)."]}}